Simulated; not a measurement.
{"formula": "Mn3Co2", "space_group": "R-3m", "property": "plasma frequency and Fermi velocity", "method": {"name": "r²SCAN", "program": "The DFT code and BoltzTraP2 26.3.1", "known_error": "In our tests on 28 metals, its plasma frequencies missed the measured ones by 13% in the median and were mostly too high, most of all in the magnets Fe and FeSn, at 1.7 and 2.6 times the measured."}, "notes": ["BoltzTraP2 interpolated the bands from 3634 irreducible k-points. The sums over the Fermi surface are at 300 K, without spin–orbit coupling. The plasma frequency is Drude's, unscreened. All electrons are taken to have one mean free path λ, which isn't calculated. Correlations that make electrons heavier are left out.", "These are the figures of the magnetic order that is given, and can change much with that order.", "The remaining notes are on the crystal's structure and ground state.", "r²SCAN puts the magnetic metals Cr, Fe and Co too low in energy beside many of their compounds, so one that has been made can seem unstable, most of all where that element is among its competing phases.", "r²SCAN can give a metal moments that are too large, or that the real one lacks, and can choose the wrong order.", "r²SCAN's large moments on Mn made several metals' volumes over 5% too large in our tests."], "caution": "The crystal's structure or ground state is in some doubt; see the notes after the results.", "values": {"plasma_frequency_eV": 2.61, "rms_fermi_velocity_1e5_m_per_s": 2.07, "resistivity_times_mean_free_path_1e-16_ohm_m2": 16.9, "lowest_plasma_frequency_eV": 2.24, "highest_plasma_frequency_eV": 2.78, "resistivity_times_mean_free_path_along_best_axis_1e-16_ohm_m2": 15.6, "resistivity_times_mean_free_path_along_worst_axis_1e-16_ohm_m2": 20.2}, "structure": {"cell": {"a": 4.126, "c": 12.548}, "sites": [["Mn", "3a", 0, 0, 0], ["Mn", "6c", 0, 0, 0.2037], ["Co", "6c", 0, 0, 0.4003]], "relaxed_in": "r²SCAN", "starting_structure": "a calculated one from the Alexandria database"}, "ground_state": {"method": "r²SCAN", "program": "dft", "energy_above_hull_meV_per_atom": 85, "magnetic_order": "antiferromagnetic"}, "notes_on_the_results": {"notes": ["The plasma frequency is 2.78 eV in the ab plane and 2.24 along c, with a root mean square of 2.61. On their own k-mesh, these sums have 0.75 states per eV and atom at the Fermi level.", "The resistivity times λ is 15.6 × 10⁻¹⁶ Ω m² in the ab plane and 20.2 along c, with a harmonic mean of 16.9.", "The remaining notes are on the crystal's structure and ground state.", "The crystal's relaxation moved far from the starting structure.", "The crystal's relaxation began in space group C2/m with 5 atoms in the primitive cell, and ended within 0.03 Å of the higher symmetry of space group R-3m.", "Against the structure on which the magnetic orders were first compared, the lowest one's relaxation strains the crystal by up to 2.6% and shifts atoms by up to 0.15 Å."]}, "run_times": {"this_property": ["r²SCAN single point with band energies, 15 runs (10 atoms, 720 k-points, spin-polarised): from 25 s (bands at 168 k-points) to 69 s (bands at 519 k-points) on 16 vCPUs (AMD EPYC), summing to 8.8 min.", "BoltzTraP2, band interpolation and Boltzmann transport, 3 runs (10 atoms, 12 bands): from 6 s (168 irreducible k-points) to 10 s (1,145 irreducible k-points) on 4 vCPUs, summing to 22 s.", "BoltzTraP2, band interpolation and Boltzmann transport (10 atoms, 12 bands, 3,634 irreducible k-points): 38 s on 32 vCPUs (AMD EPYC).", "Together these used 2.7 vCPU-hours."]}}